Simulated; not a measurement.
{"formula": "C8H36N4O16P4", "space_group": "P-1", "property": "relaxed structure and formation energy", "method": {"name": "r²SCAN+rVV10", "program": "dft", "known_error": "On molecular and organic crystals with hydrogen in our tests, none with a Hubbard U, it put 14 formation energies 0.1 eV per atom below their measured enthalpies, and made volumes 5% too small, on average. Its competing phases and elements may have used any of our builds. Put on one zero, their energies agreed within 0.13 meV per atom in nine of ten, but about one magnetic run in fifty ended in another state."}, "notes": ["The hull is built from a list of measured and predicted phases of these elements, in the same method. Most of those were relaxed by a learned potential and then loosely by DFT, which in a few left the potential's cell as it was.", "The formation energy leaves out zero-point energy, which matters with so much hydrogen, and in our tests those of compounds rich in N–H bonds lay 0.06 to 0.19 eV per atom below their measured enthalpies.", "The cohesive energy is relative to free atoms, and not to free molecules.", "An organic compound can lie far above the hull and still keep, since its bonds change only over high barriers.", "The groups are judged by their atoms' distances, and leave out bonds to metals.", "A label such as C1 counts that element's sites, in the structure's order.", "The formation energy is relative to graphite, H₂ molecules, black P (measured enthalpies usually start from red P or else from white P, which lies higher), O₂ molecules and N₂ molecules.", "Our list of phases has no other structure of this formula, so none was compared.", "In a crystal of molecules, the gap in r²SCAN+rVV10 was typically 35 to 45% narrower than by G₀W₀ in our tests."], "values": {"formation_energy_eV_per_atom": -0.871, "energy_above_hull_meV_per_atom": 101, "cohesive_energy_eV_per_atom": 4.18, "band_gap_eV": 6.14, "gap_is_direct": true, "least_direct_gap_eV": 6.14, "density_g_per_cm3": 1.67, "volume_Å3_per_atom": 8.31, "magnetic_order": "none", "covalent_groups_of_non_metals_per_formula_unit": {"C4H12N2": 1, "C2H8NO6P2": 2, "H2O": 4}, "dimensions_of_bonding": 0, "is_polar": false, "nearest_neighbours_Å": {"H–O": 0.97, "H–N": 1.04, "C–H": 1.09, "C–N": 1.49, "P–O": 1.5}, "neighbours": {"C1 and C2": "2 H at 1.09 Å (109° apart), 1 N at 1.49 Å and 1 C at 1.51 Å (N–C–C 110°)", "C3": "3 H at 1.09 Å and 1 C at 1.53 Å", "C4": "1 N at 1.50 Å, 1 C at 1.53 Å (N–C–C 109°) and 2 P at 1.84 and 1.85 Å", "H1, H3 and H5": "1 N at 1.04 Å, facing 1 O at 1.79 to 1.80 Å (N–H···O 144 to 155°)", "H2, H4, H8, H9, H11, H12 and H17": "1 C at 1.09 Å", "H6 and H7": "1 N at 1.04 to 1.06 Å, facing 1 O at 1.61 to 1.72 Å (N–H···O 165 to 171°)", "H10, H15 and H18": "1 O at 0.97 to 0.98 Å, facing 1 O at 1.77 to 1.93 Å (O–H···O 153 to 168°)", "H13, H14 and H16": "1 O at 0.99 to 1.02 Å, facing 1 O at 1.53 to 1.66 Å (O–H···O 177 to 179°)", "P1 and P2": "3 O at 1.50 to 1.58 Å and 1 C at 1.84 to 1.85 Å", "O1 and O7": "2 H at 0.97 to 0.99 Å (104 to 106° apart)", "O2 and O3": "1 H at 1.02 Å and 1 P at 1.58 Å", "O4, O5, O6 and O8": "1 P at 1.50 to 1.51 Å", "N1": "3 H at 1.04 Å and 1 C at 1.50 Å", "N2": "2 H at 1.04 and 1.06 Å (107° apart) and 2 C at 1.49 Å (C–N–C 112°)"}, "lowest_mixture_of_other_formulas": [{"formula": "NH4H2PO4", "space_group": "Fdd2", "share_of_atoms": 0.706, "formation_energy_eV_per_atom": -1.296, "structure_is_from": "the Materials Project"}, {"formula": "CH4", "space_group": "I-43m", "share_of_atoms": 0.221, "formation_energy_eV_per_atom": -0.258, "structure_is_from": "the Materials Project"}, {"formula": "C", "share_of_atoms": 0.073}], "energy_above_that_mixture_meV_per_atom": 101}, "measured": ["Measured at an unlisted temperature: a = 5.739 Å, b = 9.985 Å, c = 11.457 Å, α = 115.50°, β = 94.46° and γ = 92.25° (Tian et al., RSC Advances, 2016; COD 7223928). The relaxed volume is 4.0% smaller. In the measured cell, the relaxed fractional coordinates put every atom but H within 0.17 Å of its measured place, and every H within 0.31 Å. A measured place of H is often rough, above all where it was found with X-rays, which hardly see H and put it too near the atom that it is bonded to.", "Measured: volume 8.66 Å³/atom (296 K, diffraction)."], "structure": {"cell": {"a": 5.657, "b": 9.749, "c": 11.252, "alpha": 113.44, "beta": 95.22, "gamma": 92.23}, "sites": [["C", "2i", 0.064, 0.0727, 0.4164], ["C", "2i", 0.1034, 0.0684, 0.6349], ["C", "2i", 0.251, 0.7609, 0.0263], ["C", "2i", 0.2533, 0.6909, 0.8783], ["H", "2i", -0.0143, 0.6242, 0.7137], ["H", "2i", 0.0156, 0.1439, 0.3656], ["H", "2i", 0.0869, 0.2367, 0.1527], ["H", "2i", 0.0845, 0.1364, 0.7366], ["H", "2i", 0.1032, 0.4076, 0.1623], ["H", "2i", 0.129, 0.8082, 0.4332], ["H", "2i", 0.16, 0.2575, 0.5957], ["H", "2i", 0.1443, 0.6884, 0.0576], ["H", "2i", 0.1785, 0.8704, 0.0575], ["H", "2i", 0.2417, 0.4666, 0.5239], ["H", "2i", 0.2489, 0.0473, 0.4057], ["H", "2i", 0.2889, 0.0428, 0.6272], ["H", "2i", 0.2777, 0.4385, 0.9784], ["H", "2i", 0.2903, 0.03, 0.9524], ["H", "2i", 0.3665, 0.3857, 0.4001], ["H", "2i", 0.4072, 0.7719, 0.5419], ["H", "2i", 0.4319, 0.7768, 0.075], ["H", "2i", 0.4661, 0.6927, 0.3995], ["P", "2i", 0.3735, 0.5055, 0.8242], ["P", "2i", 0.4166, 0.8191, 0.8233], ["O", "2i", 0.2246, 0.4368, 0.4301], ["O", "2i", 0.2177, 0.4167, 0.8842], ["O", "2i", 0.2571, 0.9564, 0.8576], ["O", "2i", 0.3182, 0.4291, 0.6783], ["O", "2i", 0.3413, 0.1348, 0.0975], ["O", "2i", 0.3684, 0.4744, 0.1206], ["O", "2i", 0.4066, 0.7852, 0.4592], ["O", "2i", 0.4091, 0.7435, 0.6781], ["N", "2i", 0.0022, 0.666, 0.8147], ["N", "2i", 0.0475, 0.159, 0.5579]], "relaxed_in": "r²SCAN+rVV10", "before_relaxation": {"source": "a measured one from the Crystallography Open Database", "space_group": "P-1", "cell": {"a": 5.739, "b": 9.985, "c": 11.457, "alpha": 115.5, "beta": 94.46, "gamma": 92.25}, "sites": [["C", "2i", 0.0743, 0.0617, 0.4151], ["C", "2i", 0.0929, 0.0765, 0.635], ["C", "2i", 0.249, 0.7638, 0.0284], ["C", "2i", 0.2523, 0.6884, 0.8804], ["H", "2i", 0.0036, 0.6248, 0.7324], ["H", "2i", 0.041, 0.1168, 0.3645], ["H", "2i", 0.0631, 0.2523, 0.1526], ["H", "2i", 0.0703, 0.1409, 0.7245], ["H", "2i", 0.0755, 0.4022, 0.1616], ["H", "2i", 0.0959, 0.8125, 0.4391], ["H", "2i", 0.152, 0.2376, 0.5825], ["H", "2i", 0.1527, 0.7025, 0.0542], ["H", "2i", 0.1863, 0.859, 0.0541], ["H", "2i", 0.221, 0.467, 0.506], ["H", "2i", 0.2341, 0.0336, 0.4056], ["H", "2i", 0.2533, 0.049, 0.6325], ["H", "2i", 0.2768, 0.4457, 0.963], ["H", "2i", 0.2896, 0.0054, 0.9376], ["H", "2i", 0.324, 0.385, 0.403], ["H", "2i", 0.393, 0.768, 0.537], ["H", "2i", 0.4058, 0.7772, 0.0698], ["H", "2i", 0.44, 0.708, 0.417], ["P", "2i", 0.3718, 0.5048, 0.8263], ["P", "2i", 0.4118, 0.811, 0.8246], ["O", "2i", 0.2072, 0.4224, 0.4282], ["O", "2i", 0.2197, 0.4234, 0.8885], ["O", "2i", 0.2555, 0.9469, 0.861], ["O", "2i", 0.3171, 0.4232, 0.6823], ["O", "2i", 0.3505, 0.142, 0.0994], ["O", "2i", 0.375, 0.4725, 0.1202], ["O", "2i", 0.3968, 0.7807, 0.4684], ["O", "2i", 0.402, 0.732, 0.6803], ["N", "2i", 0.004, 0.662, 0.8183], ["N", "2i", 0.0497, 0.1565, 0.5534]]}}, "notes_on_the_results": {"notes": ["DFT reaches this structure both by itself and after a learned potential has taken the relaxation's first steps. No distortion of lower symmetry was looked for, except any that an order of spins or orbitals brings, so the crystal may be unstable against one.", "The strongest bonds, judged by their lengths, form separate C₂H₈P₂O₆N, C₄H₁₂N₂ and H₂O groups, and the shortest contact between those is H–O at 1.53 Å. That joins two of one kind of part, and not parts of different kinds. Between atoms other than H it is O–O at 2.55 Å.", "The relaxed crystal is itself among the listed phases, and the Materials Project or the COD lists a sample in its space group.", "No moments survive from a start with parallel spins.", "The band gap is direct, at Γ."]}, "run_times": {"relaxation_and_ground_state": ["The learned potential PET-MAD, first guess at the structure, which DFT may not use (68 atoms): 49 s on 4 vCPUs (AMD EPYC).", "r²SCAN+rVV10 single point, 2 runs (68 atoms, 16 k-points, spin-polarised): 12 to 14 s each on 16 vCPUs (AMD EPYC).", "r²SCAN+rVV10 relaxation, 3 runs (68 atoms): from 20 s (12 k-points, 11 steps) to 33 s (16 k-points, 12 steps) on 16 vCPUs (AMD EPYC), summing to 74 s.", "r²SCAN+rVV10 single point with band energies, 2 runs (68 atoms, 16 k-points): 9 s (bands at 7 k-points) and 28 s (bands at 80 k-points) on 16 vCPUs.", "Together these used 40 vCPU-minutes."]}}